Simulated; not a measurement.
{"formula": "Na3B5O8S", "space_group": "P2_1/c", "property": "refractive index and optical absorption", "method": {"name": "r²SCAN by independent particles, moved to HSE06's gap, without excitons, local fields, phonons or spin–orbit coupling", "program": "dft", "known_error": "In our tests on 54 crystals with direct gaps over 1.2 eV, it missed the refractive index measured below the gap by 3% on average, while Abbe numbers were about a quarter too high, and absorption near the edge was often only half the measured."}, "notes": ["The remaining notes are on the crystal's structure and ground state.", "The gap in r²SCAN is typically 20 to 30% too narrow, by our tests."], "structure": {"cell": {"a": 11.411, "b": 6.258, "c": 10.939, "beta": 93.94}, "sites": [["Na", "4e", 0.02, 0.2191, 0.3896], ["Na", "4e", 0.2134, 0.0778, 0.1458], ["Na", "4e", 0.4744, 0.1941, 0.1969], ["B", "4e", 0.1404, 0.6171, 0.3171], ["B", "4e", 0.2993, 0.5956, 0.1733], ["B", "4e", 0.3132, 0.1154, 0.8731], ["B", "4e", 0.3253, 0.0097, 0.4554], ["B", "4e", 0.38, 0.6575, 0.5226], ["O", "4e", 0.1868, 0.6808, 0.2104], ["O", "4e", 0.1906, 0.0473, 0.8856], ["O", "4e", 0.2788, 0.0454, 0.5642], ["O", "4e", 0.3212, 0.1507, 0.3605], ["O", "4e", 0.3636, 0.0239, 0.7678], ["O", "4e", 0.3694, 0.7107, 0.6419], ["O", "4e", 0.3799, 0.0528, 0.9905], ["O", "4e", 0.3812, 0.6838, 0.9344], ["S", "4e", 0.0105, 0.7462, 0.8657]], "relaxed_in": "r²SCAN", "starting_structure": "a measured one from the Crystallography Open Database"}, "values": {"refractive_index_at_long_wavelengths": 1.63, "electronic_permittivity": 2.67, "refractive_index_at_589_nm": 1.65, "refractive_index_at_589_nm_by_polarisation": {"at 37° from a": 1.62, "along b": 1.66, "at 33° from c": 1.68}, "birefringence_at_long_wavelengths": 0.054, "birefringence_at_589_nm": 0.056, "abbe_number": 47, "onset_of_direct_absorption_at_1_per_μm_eV": 5.36, "onset_above_band_gap_eV": 0.15, "onset_of_direct_absorption_at_10_per_μm_eV": 6.25, "direct_absorption_at_589_nm_per_μm": 0, "efficiency_of_an_ideal_solar_cell_0.5_μm_thick_by_direct_absorption_percent": 0.0}, "ground_state": {"method": "r²SCAN", "program": "dft", "energy_above_hull_meV_per_atom": 3, "magnetic_order": "none"}, "notes_on_the_results": {"notes": ["Every transition is moved up by 0.71 eV, which makes the least direct gap 5.28 eV, as in HSE06. The band gap in HSE06 is 5.21 eV, and without phonons nothing is absorbed between the two.", "The transition across r²SCAN's least direct gap, at Γ, is allowed: its Kane energy 2|p|²/m is 1.07 eV, as a mean over polarisations. That is summed over the 2 transitions within about 0.03 eV of the lowest.", "Some polarisation reaches 1 per μm at 5.32 eV, and at 5.98 eV all of them do, a spread of 0.66 eV. The first polarisation lies at 17° from c and the last at 18° from a, 85° apart.", "Up to 12 eV, the mean ε₂, smoothed by 0.1 eV, has peaks of 2.2 at 7.1 eV and 3.1 at 10.1 eV.", "The onsets share the error of HSE06's gap. In our tests on crystals other than halides to which it gave 4 to 6 eV, HSE06 missed 14 measured band gaps by 0.4 eV on average, nearly always too narrow, and 28 edges of absorption by as much, either way."]}, "run_times": {"this_property": ["HSE06 single point with band energies (68 atoms, 12 k-points, bands at 7 k-points): 45 s on 32 vCPUs (AMD EPYC).", "r²SCAN single point with independent-particle optics (68 atoms, 24 k-points, 12-point k-mesh for the optics, 370 bands, k·p interpolation between the k-points): 61 s on 16 vCPUs (AMD EPYC).", "r²SCAN single point with independent-particle optics (68 atoms, 24 k-points, 1 k-point for the optics, 117 empty bands): 33 s on 16 vCPUs (AMD EPYC).", "Together these used 49 vCPU-minutes."]}}